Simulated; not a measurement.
{"formula": "TiTaWIr", "space_group": "F-43m", "property": "orbital make-up of the electronic states", "method": {"name": "r²SCAN, with Löwdin's projections of the states", "program": "our DFT code", "known_error": "In our tests on 61 crystals, our DFT code and VASP agreed within 0.05 eV on a centre and 1 point on a share nine times in ten, but another choice of orbitals often changes a share by 10 to 60% of itself, and typically moves a centre by 0.1 eV, or by 0.3 for an early metal's d and 0.7 for a metal's p."}, "notes": ["Our DFT code projects the states on free atoms' orbitals, made orthogonal by Löwdin's method, and our own script averages over energy, so counts and shares are approximate.", "A shell's centre is the mean energy of the middle 80% of its filled states, over all its element's atoms, and its marks are the means around their 10% and 90% points. Its count includes its share of the bonds, so a formally empty shell has one too.", "Energies are from the Fermi level, and states are counted down to −12 eV, or −17 for Ti 3d, Ta 5d and W 5d. A shell may have gaps between its marks, so its centre is a mean and needn't be a level. Weight in a distant band can pull a mark far out, and the centre too.", "Densities of states are of both spins, and are converged to about 5%, except beside narrow peaks and in dips. Those at the Fermi level are averaged over about 0.1 eV, so beside a steep edge they take in its tail.", "The rest of the states lies in shells that aren't named, such as most elements' outer s, or in no orbital, as between the atoms. Most metals' empty p shells aren't projected on, so their neighbours' counts and shares take in part of that weight.", "These states are calculated without spin–orbit coupling, which would split Ir 5d, Ta 5d and W 5d."], "values": {"filled_shells": {"Ti 3d": {"electrons_per_atom": 2.8, "centre_eV": -2.49, "lower_mark_eV": -5.1, "upper_mark_eV": -0.9}, "Ta 5d": {"electrons_per_atom": 3.9, "centre_eV": -3.2, "lower_mark_eV": -5.4, "upper_mark_eV": -1.3}, "W 5d": {"electrons_per_atom": 5.3, "centre_eV": -2.27, "lower_mark_eV": -5.0, "upper_mark_eV": -0.9}, "Ir 5d": {"electrons_per_atom": 7.8, "centre_eV": -4.04, "lower_mark_eV": -5.3, "upper_mark_eV": -1.8}}, "states_at_the_fermi_level_per_eV_per_atom": 0.21, "mean_states_per_eV_per_atom_in_ranges_from_the_fermi_level": {"−1.5 to 0 eV": 0.7, "−0.3 to 0 eV": 0.13, "0 to 0.3 eV": 0.39, "0 to 1.5 eV": 0.98}, "shares_at_the_fermi_level_percent": {"Ti 3d": 20, "W 5d": 20, "Ta 5d": 18, "Ir 5d": 11, "the rest": 30}, "states_at_the_fermi_level_per_eV_per_atom_of_its_element": {"Ti 3d": 0.17, "Ta 5d": 0.15, "W 5d": 0.16, "Ir 5d": 0.093}}, "structure": {"cell": {"a": 6.32}, "sites": [["Ti", "4a", 0, 0, 0], ["Ta", "4b", 0.5, 0.5, 0.5], ["W", "4c", 0.25, 0.25, 0.25], ["Ir", "4d", 0.75, 0.75, 0.75]], "relaxed_in": "r²SCAN", "starting_structure": "a calculated one from the Alexandria database"}, "ground_state": {"method": "r²SCAN", "program": "our DFT code", "energy_above_hull_meV_per_atom": 38, "magnetic_order": "none"}, "notes_on_the_results": {"notes": ["Within 1.5 eV of the Fermi level the density of states, per eV and atom and averaged over about 0.1 eV, is highest (1.83) at +1.25 eV. Within 1.5 eV of the Fermi level it is lowest (0.12) at −0.15 eV.", "The remaining notes are on the crystal's structure and ground state.", "Spin–orbit coupling takes the ground state's density of states at the Fermi level from 0.21 to 0.13 per eV per atom."]}, "run_times": {"this_property": ["Our DFT code, r²SCAN single point with density of states (4 atoms, 10×10×10 k-mesh, 18×18×18 k-mesh for the density of states): 18 s on 4 vCPUs (AMD EPYC)."]}}